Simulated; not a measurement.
{"formula": "CaAg(SO4)2", "space_group": "P-1", "property": "refractive index and optical absorption", "method": {"name": "r²SCAN by independent particles, moved to HSE06's gap, without excitons, local fields, phonons or spin–orbit coupling", "program": "dft", "known_error": "We have no test on magnets, and in our tests on 54 other crystals with direct gaps over 1.2 eV, it missed the refractive index measured below the gap by 3% on average."}, "notes": ["The onsets share the error of HSE06's gap. We have no test on such magnets, and in our tests on 44 magnetic insulators of 3d metals HSE06 missed the measured gap by 0.7 eV on average.", "The remaining notes are on the crystal's structure and ground state.", "r²SCAN can choose the wrong magnetic order, or give one to a crystal that really has none."], "caution": "Some of these results are doubtful; see the notes after them.", "values": {"refractive_index_at_long_wavelengths": 1.89, "electronic_permittivity": 3.59, "refractive_index_at_589_nm": 2.53, "refractive_index_at_589_nm_by_polarisation": {"at 32° from b": 1.67, "at 35° from c": 2.2, "along a": 3.39}, "birefringence_at_long_wavelengths": 0.461, "birefringence_at_589_nm": 1.727, "abbe_number": null, "onset_of_direct_absorption_at_1_per_μm_eV": 2.21, "onset_above_band_gap_eV": 0.08, "onset_of_direct_absorption_at_10_per_μm_eV": 2.21, "direct_absorption_at_589_nm_per_μm": 0, "efficiency_of_an_ideal_solar_cell_0.5_μm_thick_by_direct_absorption_percent": 11.0}, "structure": {"cell": {"a": 5.144, "b": 5.374, "c": 6.623, "alpha": 77.95, "beta": 69.29, "gamma": 68.61}, "sites": [["Ag", "1a", 0, 0, 0], ["Ca", "1g", 0, 0.5, 0.5], ["S", "2i", 0.4022, 0.871, 0.3057], ["O", "2i", 0.2674, 0.2357, 0.7689], ["O", "2i", 0.2905, 0.7503, 0.1799], ["O", "2i", 0.2971, 0.7714, 0.5326], ["O", "2i", 0.3071, 0.162, 0.2645]], "relaxed_in": "r²SCAN", "starting_structure": "a calculated one from the Alexandria database"}, "ground_state": {"method": "r²SCAN", "program": "dft", "energy_above_hull_meV_per_atom": 36, "magnetic_order": "antiferromagnetic", "kind_of_order_is_decided_in_this_method": false}, "notes_on_the_results": {"notes": ["Every transition is moved up by 1.33 eV, which makes the least direct gap 2.21 eV, as in HSE06. The band gap in HSE06 is 2.13 eV, and without phonons nothing is absorbed between the two.", "The transition across r²SCAN's least direct gap is weak: its Kane energy 2|p|²/m is 0.12 eV, as a mean over polarisations. No transition at that point up to 3.0 eV higher has a mean Kane energy of 1 eV. But absorption is strong just above that gap, so the transition across the least direct gap doesn't describe the edge.", "The polarisations' onsets lie close together: their spread, from where one reaches 1 per μm to where all do, is 0.03 eV.", "Up to 9 eV, the mean ε₂, smoothed by 0.1 eV, has peaks of 4.1 at 3.0 eV and 0.78 at 5.0 eV.", "The mean index doesn't rise from 656 nm to 486, where it is 2.16 and 1.93, so it has no Abbe number.", "Sunlight (AM1.5G) offers 11.9 mA/cm² above the band gap of 2.13 eV, of which a film 500 nm thick on a mirror, with no reflection at its front, absorbs 6.6 by direct transitions. With only the radiative loss of a perfect absorber with that gap, a film's efficiency would be 11.0%. That is as uncertain as the absorption near the edge.", "The shift exceeds the gap that it corrects, so the strength of the absorption near the edge is uncertain. Where that absorption is strong, the index is uncertain too, even at long wavelengths. In a magnet one shift for all transitions is crude, and those within an ion's own shell, which colour many such crystals, are missing. Local fields, which are strong in a molecule or a molecular ion, would lower the index most along its bonds, and can halve the birefringence.", "The remaining notes are on the crystal's structure and ground state.", "The crystal's relaxation began in space group P-3m1 with 12 atoms in the primitive cell, and didn't keep that symmetry.", "The magnetic order is undecided, since the states that were compared may fill their orbitals differently.", "Against the structure on which the magnetic orders were first compared, the lowest one's relaxation strains the crystal by up to 6.4% and shifts atoms by up to 0.27 Å.", "Without a U, the gap in r²SCAN of a compound with moments on an open d shell can be several times too narrow."]}, "run_times": {"this_property": ["HSE06 single point with band energies (24 atoms, 24 k-points, bands at 9 k-points, spin-polarised): 49 s on 16 vCPUs (AMD EPYC).", "r²SCAN single point with independent-particle optics (24 atoms, 144 k-points, 169 bands, k·p interpolation between the k-points, spin-polarised): 1.8 min on 16 vCPUs (AMD EPYC).", "r²SCAN single point with independent-particle optics (24 atoms, 144 k-points, 1 k-point for the optics, 41 empty bands, spin-polarised): 65 s on 16 vCPUs (AMD EPYC).", "Together these used 59 vCPU-minutes."]}}